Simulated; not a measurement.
{"material": "amorphous Hf₀.₅Sr₀.₅O₁.₀₉N₀.₂₇ on 4H-SiC", "family": "amorphous insulators on GaN and silicon carbide", "design": {"channel": "4H-SiC", "host": "Sr", "guest": "Hf", "share": 0.5, "nitrogen": 0.2}, "what": "one periodic stack of amorphous Hf₀.₅Sr₀.₅O₁.₀₉N₀.₂₇ and 4H-SiC(0001), with two interfaces", "formula": "Hf21Sr21C120H24N14O54Si120", "method": "Quenched from the melt with the learned potential PET-MAD, and partly relaxed in r²SCAN with the channel's inner planes held. The barriers use this stack's line-up, HSE06 edges for the channel, and dielectric-dependent PBE0 edges for the vibrating glass. The channel is two mirrored halves, whose backs are capped with hydrogen and face each other across a gap.", "check_against_measurements": {"summary": "Barriers for holes were compared with 18 photoemission values from three groups, mostly of simple oxides on GaN. A change of insulator within one group's values was 0.63 eV off, against 1.03 eV for predicting no change, but among the metal oxides alone it was hardly better than predicting no change. Barriers for electrons failed the same check (1.6 eV off, no better than no change), and oxynitrides, the interface's own dipole and the other properties are unchecked.", "properties": {"barrier for holes": {"bar": "missed, with an error in a change of 0.63 eV, where 0.5 was allowed and predicting no change gives 1.03", "least_change_taken_as_resolved": "0.65 eV"}}, "failed": {"barrier for electrons": "an error in a change of 1.63 eV, against a bar of 0.50 and 1.60 for predicting no change"}}, "known_limit": "Against 12 measured cases on GaN and SiC, ten of this method's conduction edges were within about 0.8 eV, as often high as low. MgO's was about 3 eV too low, and that of an oxide of Al and Ti 1.5 eV too high. So a change in the barrier for electrons between insulators was no better than predicting none.", "caveats": ["By our own rule, a cell is partly crystallised if its cations' strongest Bragg peak is over half a perfect crystal's. Glassy ones have 0.15 to 0.4 of it, and some lie between.", "The hybrid's gaps of these glasses can miss those of real films by about 2 eV either way. Silica's is 9.9 eV against a measured 8.9 (Afanas'ev and Stesmans, 2000), and MgO's barriers on GaN are 2.3 eV for holes and 0.1 for electrons, against a measured 1.2 and 2.8 (Supardan and colleagues, 2019)."], "against_photoemission": "This very pair wasn't compared. In the check's Al₂Hf₂O₇ on 4H-SiC, the insulator's conduction edge over the channel's valence edge is 0.24 eV below one group's measured value, and the barrier for holes is 1.01 eV above one group's measured value. In the check's HfO₂ on 4H-SiC, the insulator's conduction edge over the channel's valence edge is 0.23 eV above one group's measured value, and the barrier for holes is 0.57 eV above one group's measured value. Nitrogen moves the valence edge, and this design may miss by another amount.", "quench_ps": 13.8, "partly_crystallised": false, "strongest_bragg_peak_of_the_cations": 0.463, "barriers_ev": {"electrons": -1.264, "holes": 2.288}, "r2scan_gap_at_one_k_point_ev": 0.967, "largest_force_left_ev_angstrom": 0.147, "structure_from_learned_potential": {"lattice_angstrom": [[9.228, 5.328, 0.0], [-9.228, 5.328, 0.0], [0.0, 0.0, 48.706]], "sites_fractional": [["Si", 0.0031, 0.5008, 0.5642], ["Si", 0.1668, 0.8344, 0.563], ["Si", 0.9974, 0.0067, 0.5622], ["Si", 0.173, 0.3409, 0.5622], ["Si", 0.334, 0.6729, 0.5623], ["Si", 0.3254, 0.1624, 0.5637], ["Si", 0.5001, 0.5075, 0.5624], ["Si", 0.6661, 0.8393, 0.5608], ["Si", 0.498, 0.0016, 0.5627], ["Si", 0.6644, 0.3358, 0.5637], ["Si", 0.8322, 0.6711, 0.5629], ["Si", 0.8289, 0.167, 0.5614], ["C", 0.1662, 0.6683, 0.5498], ["C", 0.3321, 0.0004, 0.5497], ["C", 0.1662, 0.1711, 0.5493], ["C", 0.3358, 0.5076, 0.5492], ["C", 0.4987, 0.837, 0.549], ["C", 0.4962, 0.3358, 0.5511], ["C", 0.6666, 0.6705, 0.5492], ["C", 0.8312, 0.0028, 0.5482], ["C", 0.6629, 0.1691, 0.5496], ["C", 0.8341, 0.5028, 0.551], ["C", 0.0006, 0.8372, 0.5505], ["C", 0.0007, 0.3338, 0.5501], ["Si", 0.1663, 0.6668, 0.5112], ["Si", 0.3331, 0.0, 0.5111], ["Si", 0.1667, 0.1675, 0.511], ["Si", 0.3338, 0.5013, 0.5107], ["Si", 0.4994, 0.834, 0.5106], ["Si", 0.4991, 0.3336, 0.5117], ["Si", 0.6666, 0.6669, 0.5108], ["Si", 0.8332, 0.0006, 0.5103], ["Si", 0.6656, 0.1671, 0.511], ["Si", 0.8336, 0.5004, 0.5117], ["Si", 0.0003, 0.8338, 0.5114], ["Si", 0.0002, 0.3334, 0.5113], ["C", 0.1667, 0.5, 0.4981], ["C", 0.3333, 0.8333, 0.4981], ["C", 0.1667, 1.0, 0.4981], ["C", 0.3333, 0.3333, 0.4981], ["C", 0.5, 0.6667, 0.4981], ["C", 0.5, 0.1667, 0.4981], ["C", 0.6667, 0.5, 0.4981], ["C", 0.8333, 0.8333, 0.4981], ["C", 0.6667, 1.0, 0.4981], ["C", 0.8333, 0.3333, 0.4981], ["C", 0.0, 0.6667, 0.4981], ["C", 0.0, 0.1667, 0.4981], ["Si", 0.1667, 0.5, 0.4593], ["Si", 0.3333, 0.8333, 0.4593], ["Si", 0.1667, 1.0, 0.4593], ["Si", 0.3333, 0.3333, 0.4593], ["Si", 0.5, 0.6667, 0.4593], ["Si", 0.5, 0.1667, 0.4593], ["Si", 0.6667, 0.5, 0.4593], ["Si", 0.8333, 0.8333, 0.4593], ["Si", 0.6667, 1.0, 0.4593], ["Si", 0.8333, 0.3333, 0.4593], ["Si", 0.0, 0.6667, 0.4593], ["Si", 0.0, 0.1667, 0.4593], ["C", 0.1667, 0.6667, 0.4463], ["C", 0.3333, 0.0, 0.4463], ["C", 0.1667, 0.1667, 0.4463], ["C", 0.3333, 0.5, 0.4463], ["C", 0.5, 0.8333, 0.4463], ["C", 0.5, 0.3333, 0.4463], ["C", 0.6667, 0.6667, 0.4463], ["C", 0.8333, 0.0, 0.4463], ["C", 0.6667, 0.1667, 0.4463], ["C", 0.8333, 0.5, 0.4463], ["C", 0.0, 0.8333, 0.4463], ["C", 0.0, 0.3333, 0.4463], ["Si", 0.1667, 0.6667, 0.4075], ["Si", 0.3333, 0.0, 0.4075], ["Si", 0.1667, 0.1667, 0.4075], ["Si", 0.3333, 0.5, 0.4075], ["Si", 0.5, 0.8333, 0.4075], ["Si", 0.5, 0.3333, 0.4075], ["Si", 0.6667, 0.6667, 0.4075], ["Si", 0.8333, 0.0, 0.4075], ["Si", 0.6667, 0.1667, 0.4075], ["Si", 0.8333, 0.5, 0.4075], ["Si", 0.0, 0.8333, 0.4075], ["Si", 0.0, 0.3333, 0.4075], ["C", 1.0, 0.5, 0.3947], ["C", 0.1667, 0.8333, 0.3947], ["C", 0.0, 0.0, 0.3947], ["C", 0.1667, 0.3333, 0.3947], ["C", 0.3333, 0.6667, 0.3947], ["C", 0.3333, 0.1667, 0.3947], ["C", 0.5, 0.5, 0.3947], ["C", 0.6667, 0.8333, 0.3947], ["C", 0.5, 1.0, 0.3947], ["C", 0.6667, 0.3333, 0.3947], ["C", 0.8333, 0.6667, 0.3947], ["C", 0.8333, 0.1667, 0.3947], ["Si", 1.0, 0.5, 0.3559], ["Si", 0.1667, 0.8333, 0.3559], ["Si", 0.0, 0.0, 0.3559], ["Si", 0.1667, 0.3333, 0.3559], ["Si", 0.3333, 0.6667, 0.3559], ["Si", 0.3333, 0.1667, 0.3559], ["Si", 0.5, 0.5, 0.3559], ["Si", 0.6667, 0.8333, 0.3559], ["Si", 0.5, 1.0, 0.3559], ["Si", 0.6667, 0.3333, 0.3559], ["Si", 0.8333, 0.6667, 0.3559], ["Si", 0.8333, 0.1667, 0.3559], ["C", 0.1667, 0.6667, 0.3429], ["C", 0.3333, 0.0, 0.3429], ["C", 0.1667, 0.1667, 0.3429], ["C", 0.3333, 0.5, 0.3429], ["C", 0.5, 0.8333, 0.3429], ["C", 0.5, 0.3333, 0.3429], ["C", 0.6667, 0.6667, 0.3429], ["C", 0.8333, 0.0, 0.3429], ["C", 0.6667, 0.1667, 0.3429], ["C", 0.8333, 0.5, 0.3429], ["C", 0.0, 0.8333, 0.3429], ["C", 0.0, 0.3333, 0.3429], ["H", 0.1667, 0.6667, 0.3209], ["H", 0.3333, 0.0, 0.3209], ["H", 0.1667, 0.1667, 0.3209], ["H", 0.3333, 0.5, 0.3209], ["H", 0.5, 0.8333, 0.3209], ["H", 0.5, 0.3333, 0.3209], ["H", 0.6667, 0.6667, 0.3209], ["H", 0.8333, 0.0, 0.3209], ["H", 0.6667, 0.1667, 0.3209], ["H", 0.8333, 0.5, 0.3209], ["H", 0.0, 0.8333, 0.3209], ["H", 0.0, 0.3333, 0.3209], ["Si", 0.9946, 0.4975, 0.9986], ["Si", 0.1716, 0.8349, 0.9965], ["Si", 0.9953, 0.0085, 0.9984], ["Si", 0.1635, 0.3362, 0.995], ["Si", 0.337, 0.6709, 0.9988], ["Si", 0.3309, 0.1664, 0.9972], ["Si", 0.498, 0.502, 0.999], ["Si", 0.6677, 0.8344, 0.0093], ["Si", 0.5272, 0.0104, 0.9996], ["Si", 0.6673, 0.3414, 0.9992], ["Si", 0.8398, 0.6709, 0.9997], ["Si", 0.8015, 0.1462, 0.0002], ["C", 0.1664, 0.6662, 0.0115], ["C", 0.342, 0.0008, 0.0097], ["C", 0.1653, 0.17, 0.0114], ["C", 0.3311, 0.5018, 0.0117], ["C", 0.501, 0.8347, 0.0143], ["C", 0.4982, 0.3358, 0.0122], ["C", 0.6684, 0.6668, 0.0128], ["C", 0.8312, 0.0009, 0.0151], ["C", 0.6649, 0.179, 0.0158], ["C", 0.8336, 0.5039, 0.0131], ["C", 0.0048, 0.841, 0.0111], ["C", 0.9891, 0.3239, 0.0098], ["Si", 0.1663, 0.6664, 0.0507], ["Si", 0.3354, 0.0005, 0.0501], ["Si", 0.1669, 0.1678, 0.0504], ["Si", 0.3317, 0.4989, 0.0507], ["Si", 0.4986, 0.8335, 0.0529], ["Si", 0.4989, 0.3329, 0.0509], ["Si", 0.6668, 0.6653, 0.0525], ["Si", 0.8346, 0.0017, 0.0533], ["Si", 0.6663, 0.1698, 0.0529], ["Si", 0.8337, 0.5003, 0.0515], ["Si", 0.0022, 0.8352, 0.0506], ["Si", 0.9978, 0.331, 0.0501], ["C", 0.1667, 0.5, 0.0645], ["C", 0.3333, 0.8333, 0.0645], ["C", 0.1667, 1.0, 0.0645], ["C", 0.3333, 0.3333, 0.0645], ["C", 0.5, 0.6667, 0.0645], ["C", 0.5, 0.1667, 0.0645], ["C", 0.6667, 0.5, 0.0645], ["C", 0.8333, 0.8333, 0.0645], ["C", 0.6667, 1.0, 0.0645], ["C", 0.8333, 0.3333, 0.0645], ["C", 0.0, 0.6667, 0.0645], ["C", 0.0, 0.1667, 0.0645], ["Si", 0.1667, 0.5, 0.1034], ["Si", 0.3333, 0.8333, 0.1034], ["Si", 0.1667, 1.0, 0.1034], ["Si", 0.3333, 0.3333, 0.1034], ["Si", 0.5, 0.6667, 0.1034], ["Si", 0.5, 0.1667, 0.1034], ["Si", 0.6667, 0.5, 0.1034], ["Si", 0.8333, 0.8333, 0.1034], ["Si", 0.6667, 1.0, 0.1034], ["Si", 0.8333, 0.3333, 0.1034], ["Si", 0.0, 0.6667, 0.1034], ["Si", 0.0, 0.1667, 0.1034], ["C", 0.1667, 0.6667, 0.1163], ["C", 0.3333, 0.0, 0.1163], ["C", 0.1667, 0.1667, 0.1163], ["C", 0.3333, 0.5, 0.1163], ["C", 0.5, 0.8333, 0.1163], ["C", 0.5, 0.3333, 0.1163], ["C", 0.6667, 0.6667, 0.1163], ["C", 0.8333, 0.0, 0.1163], ["C", 0.6667, 0.1667, 0.1163], ["C", 0.8333, 0.5, 0.1163], ["C", 0.0, 0.8333, 0.1163], ["C", 0.0, 0.3333, 0.1163], ["Si", 0.1667, 0.6667, 0.1551], ["Si", 0.3333, 0.0, 0.1551], ["Si", 0.1667, 0.1667, 0.1551], ["Si", 0.3333, 0.5, 0.1551], ["Si", 0.5, 0.8333, 0.1551], ["Si", 0.5, 0.3333, 0.1551], ["Si", 0.6667, 0.6667, 0.1551], ["Si", 0.8333, 0.0, 0.1551], ["Si", 0.6667, 0.1667, 0.1551], ["Si", 0.8333, 0.5, 0.1551], ["Si", 0.0, 0.8333, 0.1551], ["Si", 0.0, 0.3333, 0.1551], ["C", 1.0, 0.5, 0.1679], ["C", 0.1667, 0.8333, 0.1679], ["C", 0.0, 0.0, 0.1679], ["C", 0.1667, 0.3333, 0.1679], ["C", 0.3333, 0.6667, 0.1679], ["C", 0.3333, 0.1667, 0.1679], ["C", 0.5, 0.5, 0.1679], ["C", 0.6667, 0.8333, 0.1679], ["C", 0.5, 1.0, 0.1679], ["C", 0.6667, 0.3333, 0.1679], ["C", 0.8333, 0.6667, 0.1679], ["C", 0.8333, 0.1667, 0.1679], ["Si", 1.0, 0.5, 0.2068], ["Si", 0.1667, 0.8333, 0.2068], ["Si", 0.0, 0.0, 0.2068], ["Si", 0.1667, 0.3333, 0.2068], ["Si", 0.3333, 0.6667, 0.2068], ["Si", 0.3333, 0.1667, 0.2068], ["Si", 0.5, 0.5, 0.2068], ["Si", 0.6667, 0.8333, 0.2068], ["Si", 0.5, 1.0, 0.2068], ["Si", 0.6667, 0.3333, 0.2068], ["Si", 0.8333, 0.6667, 0.2068], ["Si", 0.8333, 0.1667, 0.2068], ["C", 0.1667, 0.6667, 0.2197], ["C", 0.3333, 0.0, 0.2197], ["C", 0.1667, 0.1667, 0.2197], ["C", 0.3333, 0.5, 0.2197], ["C", 0.5, 0.8333, 0.2197], ["C", 0.5, 0.3333, 0.2197], ["C", 0.6667, 0.6667, 0.2197], ["C", 0.8333, 0.0, 0.2197], ["C", 0.6667, 0.1667, 0.2197], ["C", 0.8333, 0.5, 0.2197], ["C", 0.0, 0.8333, 0.2197], ["C", 0.0, 0.3333, 0.2197], ["H", 0.1667, 0.6667, 0.2417], ["H", 0.3333, 0.0, 0.2417], ["H", 0.1667, 0.1667, 0.2417], ["H", 0.3333, 0.5, 0.2417], ["H", 0.5, 0.8333, 0.2417], ["H", 0.5, 0.3333, 0.2417], ["H", 0.6667, 0.6667, 0.2417], ["H", 0.8333, 0.0, 0.2417], ["H", 0.6667, 0.1667, 0.2417], ["H", 0.8333, 0.5, 0.2417], ["H", 0.0, 0.8333, 0.2417], ["H", 0.0, 0.3333, 0.2417], ["Sr", 0.8752, 0.6206, 0.8098], ["Hf", 0.22, 0.7624, 0.7692], ["O", 0.6588, 0.3338, 0.597], ["O", 0.78, 0.7522, 0.785], ["N", 0.8965, 0.6593, 0.8594], ["N", 0.1997, 0.8226, 0.7261], ["O", 0.743, 0.931, 0.8274], ["O", 0.339, 0.6836, 0.5966], ["Sr", 0.0295, 0.8925, 0.6281], ["O", 0.6036, 0.3746, 0.6679], ["N", 0.0064, 0.266, 0.7789], ["Hf", 0.0712, 0.8544, 0.8603], ["O", 0.4281, 0.7187, 0.8399], ["Sr", 0.3814, 0.3539, 0.6932], ["N", 0.1707, 0.3541, 0.9599], ["N", 0.3624, 0.7085, 0.7845], ["Hf", 0.2225, 0.6784, 0.8317], ["O", 0.2324, 0.4276, 0.722], ["O", 0.9528, 0.8072, 0.6952], ["O", 0.6978, 0.8794, 0.6443], ["N", 0.5118, 0.5152, 0.9637], ["Sr", 0.5981, 0.7982, 0.9434], ["Hf", 0.1357, 0.2501, 0.7485], ["Sr", 0.5091, 0.2837, 0.8684], ["O", 0.6942, 0.9751, 0.7773], ["O", 0.2906, 0.664, 0.6489], ["N", 0.3268, 0.1681, 0.9626], ["Hf", 0.204, 0.0155, 0.8018], ["O", 0.1754, 0.8304, 0.5968], ["O", 0.1918, 0.8504, 0.6548], ["Hf", 0.8859, 0.954, 0.7968], ["O", 0.0595, 0.476, 0.8378], ["O", 0.3432, 0.9997, 0.7716], ["O", 0.4499, 0.0677, 0.8892], ["O", 0.5037, 0.5794, 0.6473], ["O", 0.4915, 0.9694, 0.6494], ["O", 0.6302, 0.5699, 0.7144], ["N", 0.0941, 0.0319, 0.7666], ["Sr", 0.4527, 0.5964, 0.7489], ["Sr", 0.7911, 0.1996, 0.8274], ["Hf", 0.449, 0.9084, 0.8714], ["O", 0.8199, 0.68, 0.5965], ["N", 0.5019, 0.3693, 0.9145], ["Sr", 0.4689, 0.3101, 0.6243], ["O", 0.4936, 0.9864, 0.597], ["Hf", 0.3195, 0.5223, 0.6258], ["O", 0.7641, 0.3606, 0.7937], ["O", 0.1695, 0.8287, 0.963], ["O", 0.3487, 0.2082, 0.817], ["O", 0.9463, 0.1697, 0.7188], ["Hf", 0.255, 0.0289, 0.7361], ["Sr", 0.8689, 0.7274, 0.7425], ["O", 0.809, 0.1543, 0.5945], ["Sr", 0.848, 0.4554, 0.6291], ["Hf", 0.6681, 0.5159, 0.9397], ["O", 0.2033, 0.3673, 0.5955], ["Hf", 0.3425, 0.3385, 0.9438], ["N", 0.0232, 0.9534, 0.8254], ["Sr", 0.61, 0.1732, 0.6899], ["N", 0.9318, 0.5398, 0.686], ["O", 0.573, 0.9632, 0.7149], ["Sr", 0.5218, 0.2664, 0.7728], ["O", 0.783, 0.8892, 0.7224], ["O", 0.3307, 0.3577, 0.7679], ["Hf", 0.9642, 0.0063, 0.6982], ["O", 0.7347, 0.7019, 0.919], ["Sr", 0.0453, 0.3759, 0.687], ["O", 0.6619, 0.8461, 0.5943], ["Sr", 0.7496, 0.8036, 0.8758], ["O", 0.7577, 0.2493, 0.7384], ["N", 0.6658, 0.0489, 0.9714], ["O", 0.3056, 0.1405, 0.5963], ["Sr", 0.0116, 0.2057, 0.6242], ["O", 0.5027, 0.5288, 0.5969], ["Hf", 0.9369, 0.4963, 0.8706], ["O", 0.0169, 0.4964, 0.5969], ["O", 0.44, 0.1913, 0.7237], ["O", 0.0161, 0.9373, 0.8889], ["O", 0.5632, 0.8602, 0.8958], ["O", 0.8012, 0.6723, 0.648], ["Sr", 0.0013, 0.8742, 0.9375], ["O", 0.6721, 0.3466, 0.9652], ["Hf", 0.9021, 0.3737, 0.766], ["Sr", 0.2343, 0.362, 0.8124], ["O", 0.956, 0.0173, 0.9665], ["O", 0.9874, 0.0183, 0.5947], ["O", 0.9932, 0.053, 0.6607], ["O", 0.2169, 0.3692, 0.6535], ["O", 0.7532, 0.3302, 0.8603], ["Hf", 0.6724, 0.7048, 0.6217], ["O", 0.9829, 0.4571, 0.9064], ["O", 0.7905, 0.2036, 0.6492], ["O", 0.3699, 0.7035, 0.9662], ["O", 0.9836, 0.4917, 0.9656], ["N", 0.2226, 0.7755, 0.8672], ["Hf", 0.3191, 0.8329, 0.6249], ["O", 0.0097, 0.5898, 0.7631], ["N", 0.1549, 0.7929, 0.8076], ["O", 0.8327, 0.6666, 0.9665], ["Hf", 0.0974, 0.7461, 0.6893], ["Sr", 0.5007, 0.1293, 0.9382], ["Hf", 0.5442, 0.8607, 0.8093], ["O", 0.5249, 0.0044, 0.8314], ["Hf", 0.6698, 0.0315, 0.6251], ["O", 0.1674, 0.1279, 0.7125], ["Sr", 0.519, 0.7857, 0.6795], ["Hf", 0.7398, 0.0413, 0.7381], ["Sr", 0.9262, 0.2715, 0.9433], ["Sr", 0.1717, 0.6355, 0.9371], ["Hf", 0.7511, 0.5636, 0.6829]]}, "structure_after_r2scan": {"lattice_angstrom": [[9.228, 5.328, 0.0], [-9.228, 5.328, 0.0], [0.0, 0.0, 48.706]], "sites_fractional": [["Si", 0.0029, 0.5024, 0.5641], ["Si", 0.1686, 0.8331, 0.5625], ["Si", 0.9965, 0.9982, 0.5624], ["Si", 0.1688, 0.3369, 0.5624], ["Si", 0.333, 0.6686, 0.5625], ["Si", 0.325, 0.1613, 0.564], ["Si", 0.4978, 0.5021, 0.562], ["Si", 0.6656, 0.8351, 0.561], ["Si", 0.4987, 0.9993, 0.5631], ["Si", 0.6651, 0.3334, 0.5633], ["Si", 0.8308, 0.6665, 0.5623], ["Si", 0.8306, 0.1656, 0.5624], ["C", 0.1675, 0.6672, 0.5497], ["C", 0.3335, 0.0001, 0.5501], ["C", 0.1637, 0.1672, 0.55], ["C", 0.3334, 0.5031, 0.5496], ["C", 0.4984, 0.8339, 0.5496], ["C", 0.4963, 0.3327, 0.551], ["C", 0.6649, 0.6672, 0.5493], ["C", 0.8315, 0.0004, 0.5491], ["C", 0.6643, 0.1663, 0.5502], ["C", 0.8333, 0.5002, 0.5506], ["C", 0.0005, 0.8323, 0.5501], ["C", 0.9992, 0.3332, 0.5506], ["Si", 0.1668, 0.6666, 0.511], ["Si", 0.3336, 0.0001, 0.5112], ["Si", 0.1661, 0.1668, 0.5112], ["Si", 0.3333, 0.5006, 0.5108], ["Si", 0.4993, 0.8334, 0.5108], ["Si", 0.4991, 0.333, 0.5116], ["Si", 0.6663, 0.6665, 0.5107], ["Si", 0.8332, 0.0003, 0.5107], ["Si", 0.6659, 0.1664, 0.5112], ["Si", 0.8336, 0.5, 0.5115], ["Si", 0.0004, 0.8329, 0.5112], ["Si", 0.9996, 0.333, 0.5114], ["C", 0.1667, 0.5, 0.4981], ["C", 0.3333, 0.8333, 0.4981], ["C", 0.1667, 1.0, 0.4981], ["C", 0.3333, 0.3333, 0.4981], ["C", 0.5, 0.6667, 0.4981], ["C", 0.5, 0.1667, 0.4981], ["C", 0.6667, 0.5, 0.4981], ["C", 0.8333, 0.8333, 0.4981], ["C", 0.6667, 1.0, 0.4981], ["C", 0.8333, 0.3333, 0.4981], ["C", 0.0, 0.6667, 0.4981], ["C", 0.0, 0.1667, 0.4981], ["Si", 0.1667, 0.5, 0.4593], ["Si", 0.3333, 0.8333, 0.4593], ["Si", 0.1667, 1.0, 0.4593], ["Si", 0.3333, 0.3333, 0.4593], ["Si", 0.5, 0.6667, 0.4593], ["Si", 0.5, 0.1667, 0.4593], ["Si", 0.6667, 0.5, 0.4593], ["Si", 0.8333, 0.8333, 0.4593], ["Si", 0.6667, 1.0, 0.4593], ["Si", 0.8333, 0.3333, 0.4593], ["Si", 0.0, 0.6667, 0.4593], ["Si", 0.0, 0.1667, 0.4593], ["C", 0.1667, 0.6667, 0.4463], ["C", 0.3333, 0.0, 0.4463], ["C", 0.1667, 0.1667, 0.4463], ["C", 0.3333, 0.5, 0.4463], ["C", 0.5, 0.8333, 0.4463], ["C", 0.5, 0.3333, 0.4463], ["C", 0.6667, 0.6667, 0.4463], ["C", 0.8333, 0.0, 0.4463], ["C", 0.6667, 0.1667, 0.4463], ["C", 0.8333, 0.5, 0.4463], ["C", 0.0, 0.8333, 0.4463], ["C", 0.0, 0.3333, 0.4463], ["Si", 0.1667, 0.6667, 0.4075], ["Si", 0.3333, 0.0, 0.4075], ["Si", 0.1667, 0.1667, 0.4075], ["Si", 0.3333, 0.5, 0.4075], ["Si", 0.5, 0.8333, 0.4075], ["Si", 0.5, 0.3333, 0.4075], ["Si", 0.6667, 0.6667, 0.4075], ["Si", 0.8333, 0.0, 0.4075], ["Si", 0.6667, 0.1667, 0.4075], ["Si", 0.8333, 0.5, 0.4075], ["Si", 0.0, 0.8333, 0.4075], ["Si", 0.0, 0.3333, 0.4075], ["C", 1.0, 0.5, 0.3947], ["C", 0.1667, 0.8333, 0.3947], ["C", 0.0, 0.0, 0.3947], ["C", 0.1667, 0.3333, 0.3947], ["C", 0.3333, 0.6667, 0.3947], ["C", 0.3333, 0.1667, 0.3947], ["C", 0.5, 0.5, 0.3947], ["C", 0.6667, 0.8333, 0.3947], ["C", 0.5, 1.0, 0.3947], ["C", 0.6667, 0.3333, 0.3947], ["C", 0.8333, 0.6667, 0.3947], ["C", 0.8333, 0.1667, 0.3947], ["Si", 1.0, 0.5, 0.3559], ["Si", 0.1667, 0.8333, 0.3559], ["Si", 0.0, 0.0, 0.3559], ["Si", 0.1667, 0.3333, 0.3559], ["Si", 0.3333, 0.6667, 0.3559], ["Si", 0.3333, 0.1667, 0.3559], ["Si", 0.5, 0.5, 0.3559], ["Si", 0.6667, 0.8333, 0.3559], ["Si", 0.5, 1.0, 0.3559], ["Si", 0.6667, 0.3333, 0.3559], ["Si", 0.8333, 0.6667, 0.3559], ["Si", 0.8333, 0.1667, 0.3559], ["C", 0.1667, 0.6667, 0.3429], ["C", 0.3333, 0.0, 0.3429], ["C", 0.1667, 0.1667, 0.3429], ["C", 0.3333, 0.5, 0.3429], ["C", 0.5, 0.8333, 0.3429], ["C", 0.5, 0.3333, 0.3429], ["C", 0.6667, 0.6667, 0.3429], ["C", 0.8333, 0.0, 0.3429], ["C", 0.6667, 0.1667, 0.3429], ["C", 0.8333, 0.5, 0.3429], ["C", 0.0, 0.8333, 0.3429], ["C", 0.0, 0.3333, 0.3429], ["H", 0.1667, 0.6667, 0.3209], ["H", 0.3333, 0.0, 0.3209], ["H", 0.1667, 0.1667, 0.3209], ["H", 0.3333, 0.5, 0.3209], ["H", 0.5, 0.8333, 0.3209], ["H", 0.5, 0.3333, 0.3209], ["H", 0.6667, 0.6667, 0.3209], ["H", 0.8333, 0.0, 0.3209], ["H", 0.6667, 0.1667, 0.3209], ["H", 0.8333, 0.5, 0.3209], ["H", 0.0, 0.8333, 0.3209], ["H", 0.0, 0.3333, 0.3209], ["Si", 0.9938, 0.4956, 0.9986], ["Si", 0.1726, 0.832, 0.9967], ["Si", 0.9956, 0.0046, 0.9988], ["Si", 0.1688, 0.3361, 0.996], ["Si", 0.3417, 0.6706, 0.9997], ["Si", 0.3305, 0.1654, 0.9982], ["Si", 0.5013, 0.5016, 0.9985], ["Si", 0.6681, 0.8538, 0.0039], ["Si", 0.5206, 0.9997, 0.0026], ["Si", 0.6667, 0.3343, 1.0], ["Si", 0.8353, 0.6679, 0.9998], ["Si", 0.8107, 0.1449, 0.0032], ["C", 0.167, 0.6635, 0.0111], ["C", 0.3406, 0.9993, 0.0101], ["C", 0.1656, 0.168, 0.0117], ["C", 0.3342, 0.5004, 0.0118], ["C", 0.4965, 0.8299, 0.0165], ["C", 0.4997, 0.3341, 0.0121], ["C", 0.6677, 0.6745, 0.0109], ["C", 0.8379, 0.0007, 0.0165], ["C", 0.6658, 0.1739, 0.0157], ["C", 0.8321, 0.5008, 0.0131], ["C", 0.0048, 0.8372, 0.0106], ["C", 0.9927, 0.3248, 0.01], ["Si", 0.1665, 0.6659, 0.0506], ["Si", 0.3352, 0.9998, 0.0507], ["Si", 0.1665, 0.1673, 0.0506], ["Si", 0.333, 0.4991, 0.0508], ["Si", 0.4985, 0.832, 0.0536], ["Si", 0.4995, 0.3334, 0.051], ["Si", 0.6664, 0.6684, 0.0512], ["Si", 0.835, 0.0002, 0.0537], ["Si", 0.6664, 0.1688, 0.0532], ["Si", 0.8332, 0.5, 0.0515], ["Si", 0.0016, 0.8343, 0.0505], ["Si", 0.9983, 0.3306, 0.0506], ["C", 0.1667, 0.5, 0.0645], ["C", 0.3333, 0.8333, 0.0645], ["C", 0.1667, 1.0, 0.0645], ["C", 0.3333, 0.3333, 0.0645], ["C", 0.5, 0.6667, 0.0645], ["C", 0.5, 0.1667, 0.0645], ["C", 0.6667, 0.5, 0.0645], ["C", 0.8333, 0.8333, 0.0645], ["C", 0.6667, 1.0, 0.0645], ["C", 0.8333, 0.3333, 0.0645], ["C", 0.0, 0.6667, 0.0645], ["C", 0.0, 0.1667, 0.0645], ["Si", 0.1667, 0.5, 0.1034], ["Si", 0.3333, 0.8333, 0.1034], ["Si", 0.1667, 1.0, 0.1034], ["Si", 0.3333, 0.3333, 0.1034], ["Si", 0.5, 0.6667, 0.1034], ["Si", 0.5, 0.1667, 0.1034], ["Si", 0.6667, 0.5, 0.1034], ["Si", 0.8333, 0.8333, 0.1034], ["Si", 0.6667, 1.0, 0.1034], ["Si", 0.8333, 0.3333, 0.1034], ["Si", 0.0, 0.6667, 0.1034], ["Si", 0.0, 0.1667, 0.1034], ["C", 0.1667, 0.6667, 0.1163], ["C", 0.3333, 0.0, 0.1163], ["C", 0.1667, 0.1667, 0.1163], ["C", 0.3333, 0.5, 0.1163], ["C", 0.5, 0.8333, 0.1163], ["C", 0.5, 0.3333, 0.1163], ["C", 0.6667, 0.6667, 0.1163], ["C", 0.8333, 0.0, 0.1163], ["C", 0.6667, 0.1667, 0.1163], ["C", 0.8333, 0.5, 0.1163], ["C", 0.0, 0.8333, 0.1163], ["C", 0.0, 0.3333, 0.1163], ["Si", 0.1667, 0.6667, 0.1551], ["Si", 0.3333, 0.0, 0.1551], ["Si", 0.1667, 0.1667, 0.1551], ["Si", 0.3333, 0.5, 0.1551], ["Si", 0.5, 0.8333, 0.1551], ["Si", 0.5, 0.3333, 0.1551], ["Si", 0.6667, 0.6667, 0.1551], ["Si", 0.8333, 0.0, 0.1551], ["Si", 0.6667, 0.1667, 0.1551], ["Si", 0.8333, 0.5, 0.1551], ["Si", 0.0, 0.8333, 0.1551], ["Si", 0.0, 0.3333, 0.1551], ["C", 1.0, 0.5, 0.1679], ["C", 0.1667, 0.8333, 0.1679], ["C", 0.0, 0.0, 0.1679], ["C", 0.1667, 0.3333, 0.1679], ["C", 0.3333, 0.6667, 0.1679], ["C", 0.3333, 0.1667, 0.1679], ["C", 0.5, 0.5, 0.1679], ["C", 0.6667, 0.8333, 0.1679], ["C", 0.5, 1.0, 0.1679], ["C", 0.6667, 0.3333, 0.1679], ["C", 0.8333, 0.6667, 0.1679], ["C", 0.8333, 0.1667, 0.1679], ["Si", 1.0, 0.5, 0.2068], ["Si", 0.1667, 0.8333, 0.2068], ["Si", 0.0, 0.0, 0.2068], ["Si", 0.1667, 0.3333, 0.2068], ["Si", 0.3333, 0.6667, 0.2068], ["Si", 0.3333, 0.1667, 0.2068], ["Si", 0.5, 0.5, 0.2068], ["Si", 0.6667, 0.8333, 0.2068], ["Si", 0.5, 1.0, 0.2068], ["Si", 0.6667, 0.3333, 0.2068], ["Si", 0.8333, 0.6667, 0.2068], ["Si", 0.8333, 0.1667, 0.2068], ["C", 0.1667, 0.6667, 0.2197], ["C", 0.3333, 0.0, 0.2197], ["C", 0.1667, 0.1667, 0.2197], ["C", 0.3333, 0.5, 0.2197], ["C", 0.5, 0.8333, 0.2197], ["C", 0.5, 0.3333, 0.2197], ["C", 0.6667, 0.6667, 0.2197], ["C", 0.8333, 0.0, 0.2197], ["C", 0.6667, 0.1667, 0.2197], ["C", 0.8333, 0.5, 0.2197], ["C", 0.0, 0.8333, 0.2197], ["C", 0.0, 0.3333, 0.2197], ["H", 0.1667, 0.6667, 0.2417], ["H", 0.3333, 0.0, 0.2417], ["H", 0.1667, 0.1667, 0.2417], ["H", 0.3333, 0.5, 0.2417], ["H", 0.5, 0.8333, 0.2417], ["H", 0.5, 0.3333, 0.2417], ["H", 0.6667, 0.6667, 0.2417], ["H", 0.8333, 0.0, 0.2417], ["H", 0.6667, 0.1667, 0.2417], ["H", 0.8333, 0.5, 0.2417], ["H", 0.0, 0.8333, 0.2417], ["H", 0.0, 0.3333, 0.2417], ["Sr", 0.8996, 0.5694, 0.8085], ["Hf", 0.2408, 0.7083, 0.7677], ["O", 0.662, 0.3303, 0.5967], ["O", 0.8113, 0.7074, 0.7846], ["N", 0.9154, 0.6149, 0.8586], ["N", 0.2138, 0.7635, 0.7229], ["O", 0.7704, 0.8892, 0.8265], ["O", 0.3379, 0.6747, 0.5977], ["Sr", 0.0112, 0.8433, 0.6273], ["O", 0.6054, 0.332, 0.6681], ["N", 0.0165, 0.1975, 0.7805], ["Hf", 0.0888, 0.8119, 0.8595], ["O", 0.454, 0.6703, 0.84], ["Sr", 0.382, 0.3001, 0.6919], ["N", 0.1802, 0.3549, 0.9606], ["N", 0.3801, 0.6572, 0.7853], ["Hf", 0.2497, 0.6335, 0.8306], ["O", 0.2418, 0.3717, 0.7233], ["O", 0.9715, 0.7604, 0.6939], ["O", 0.7069, 0.8535, 0.6452], ["N", 0.5116, 0.498, 0.9626], ["Sr", 0.6064, 0.7698, 0.9423], ["Hf", 0.1506, 0.192, 0.7487], ["Sr", 0.5409, 0.2527, 0.8706], ["O", 0.7069, 0.9147, 0.7761], ["O", 0.2667, 0.6421, 0.6513], ["N", 0.3225, 0.1641, 0.9634], ["Hf", 0.2282, 0.9632, 0.8005], ["O", 0.1834, 0.8315, 0.5965], ["O", 0.1995, 0.8458, 0.6543], ["Hf", 0.9142, 0.9123, 0.7953], ["O", 0.0862, 0.4326, 0.8381], ["O", 0.3607, 0.9438, 0.7689], ["O", 0.4649, 0.0282, 0.8905], ["O", 0.4924, 0.5613, 0.647], ["O", 0.5002, 0.9399, 0.6495], ["O", 0.6515, 0.5132, 0.7167], ["N", 0.1154, 0.9782, 0.7659], ["Sr", 0.4693, 0.5417, 0.7485], ["Sr", 0.814, 0.1517, 0.8293], ["Hf", 0.4671, 0.8738, 0.871], ["O", 0.815, 0.6704, 0.5958], ["N", 0.5051, 0.3403, 0.915], ["Sr", 0.478, 0.3072, 0.6238], ["O", 0.4976, 0.9825, 0.5978], ["Hf", 0.3067, 0.5057, 0.6262], ["O", 0.7873, 0.3061, 0.7944], ["O", 0.1814, 0.8279, 0.963], ["O", 0.3757, 0.1548, 0.8157], ["O", 0.9592, 0.1161, 0.7203], ["Hf", 0.2704, 0.9706, 0.7337], ["Sr", 0.8886, 0.6729, 0.7408], ["O", 0.8192, 0.1553, 0.5965], ["Sr", 0.8467, 0.3908, 0.6282], ["Hf", 0.6701, 0.4895, 0.9405], ["O", 0.1896, 0.3593, 0.5962], ["Hf", 0.3403, 0.3266, 0.9427], ["N", 0.0527, 0.9172, 0.8245], ["Sr", 0.6233, 0.1329, 0.6888], ["N", 0.9401, 0.4949, 0.6829], ["O", 0.5834, 0.9199, 0.715], ["Sr", 0.5458, 0.2133, 0.7701], ["O", 0.7942, 0.8354, 0.7224], ["O", 0.3452, 0.3041, 0.7685], ["Hf", 0.9758, 0.9539, 0.6976], ["O", 0.7438, 0.6721, 0.918], ["Sr", 0.0394, 0.3198, 0.6878], ["O", 0.6607, 0.8364, 0.5952], ["Sr", 0.7597, 0.7534, 0.8743], ["O", 0.772, 0.1984, 0.7397], ["N", 0.6665, 0.0041, 0.9772], ["O", 0.3064, 0.1453, 0.5968], ["Sr", 0.0232, 0.1692, 0.6247], ["O", 0.4948, 0.5167, 0.5968], ["Hf", 0.9663, 0.4596, 0.8703], ["O", 0.0189, 0.5099, 0.597], ["O", 0.4521, 0.1404, 0.7227], ["O", 0.0338, 0.8935, 0.8883], ["O", 0.5851, 0.8275, 0.8939], ["O", 0.7806, 0.6269, 0.6479], ["Sr", 0.0016, 0.8563, 0.9384], ["O", 0.6688, 0.3218, 0.9658], ["Hf", 0.922, 0.3153, 0.7666], ["Sr", 0.2508, 0.2987, 0.8132], ["O", 0.9551, 0.007, 0.9664], ["O", 0.983, 0.9884, 0.5952], ["O", 0.0106, 0.0207, 0.6616], ["O", 0.2167, 0.3475, 0.6539], ["O", 0.7823, 0.2867, 0.8626], ["Hf", 0.6662, 0.6808, 0.621], ["O", 0.0118, 0.4329, 0.9068], ["O", 0.8025, 0.1612, 0.6514], ["O", 0.385, 0.7049, 0.9671], ["O", 0.9803, 0.4834, 0.9655], ["N", 0.2423, 0.735, 0.8655], ["Hf", 0.3207, 0.8246, 0.624], ["O", 0.031, 0.5311, 0.7631], ["N", 0.1743, 0.7398, 0.8057], ["O", 0.8267, 0.6538, 0.9665], ["Hf", 0.1195, 0.697, 0.6843], ["Sr", 0.4753, 0.0938, 0.9408], ["Hf", 0.5694, 0.8118, 0.8095], ["O", 0.5472, 0.9568, 0.8311], ["Hf", 0.6752, 0.0015, 0.6243], ["O", 0.1783, 0.0735, 0.7128], ["Sr", 0.512, 0.7536, 0.6781], ["Hf", 0.7504, 0.9863, 0.7374], ["Sr", 0.9336, 0.2573, 0.9454], ["Sr", 0.181, 0.6192, 0.9392], ["Hf", 0.7615, 0.521, 0.682]]}, "definitions": "The barrier for holes is the channel's valence edge less the insulator's, and that for electrons is the insulator's conduction edge less the channel's. By our own rule, the glass's valence edge passes over one filled level for every 20 anions, which in oxides usually puts it 0.2 to 0.7 eV under the highest, and with nitrogen can put it further. Its conduction edge passes over up to as many empty levels that are spread over fewer than ten atoms.", "run_times": ["r²SCAN and HSE06 on the channel's crystal (8 atoms): 8 s on 16 vCPUs (Intel Xeon).", "melt, quench and vibrations of the glass with PET-MAD, 6 runs (104 atoms): 900 to 2,982 s each on 4 vCPUs (AMD EPYC, Intel Xeon).", "r²SCAN relaxation of the glass in the DFT code, 6 runs (104 atoms): 321 to 3,082 s each on 16 vCPUs (AMD EPYC, Intel Xeon).", "levels of the glass in the DFT code, once with HSE06 and twice with dielectric-dependent PBE0, 6 runs (104 atoms): 497 to 1,099 s each on 16 vCPUs (AMD EPYC, Intel Xeon).", "melt and quench of the insulator on the channel with PET-MAD, 10 runs (278 atoms): 1,179 to 1,968 s each on 16 vCPUs (AMD EPYC).", "r²SCAN relaxation of the stack in the DFT code, 10 runs (374 atoms): 199 to 702 s each on 16 vCPUs (AMD EPYC, Intel Xeon)."]}